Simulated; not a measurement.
{"step": "CH3NCH* → CH3N* + CH*", "face": "CoAl(110)", "about": "Part of a network of reactions for the thermal atomic layer deposition of CoAl on itself. The slab was cut from the crystal at rev-vdW-DF2's lattice (a = 2.839 Å), and is 6.2 Å thick, with its lowest 50% of atoms held and Al and Co outermost. It's the face that NiAl and RhAl have lowest in rev-vdW-DF2, and its surface energy is 5% above that of CoAl's own lowest, (210), at the middle of the film's range of chemical potentials. In rev-vdW-DF2's tests of this slab with Cl, CO and an adatom, a finer k-mesh than the energies' moved an energy of adsorption by up to 0.02 eV (0.8%), a wider cell (where the site was the same) by 0.006 eV (0.3%), and more held layers by 0.04 eV (1.9%), where the percentages are of those energies' mean size. The clean slab has no moment in rev-vdW-DF2, but r²SCAN+rVV10 has a magnetic state that is 41 meV an atom lower, which isn't used.", "method": "Plane-wave PAW DFT in our DFT code. rev-vdW-DF2 made the structures and vibrations, from starts that learned potentials proposed, and r²SCAN+rVV10, optB88-vdW and RPBE are single points on those structures. optB88-vdW is close kin to rev-vdW-DF2, so their agreement shows little, and RPBE has no dispersion, so it binds large fragments too weakly. A star marks what is adsorbed. Each fragment is alone in its cell on a clean face, where a film that grows is crowded and rough. Energies are electronic, with no zero-point energy unless they say so. The slab is Al32Co32, with its lowest 32 atoms held, in a cell of 0.91 nm² by 22.5 Å, with a dipole correction. Its k-mesh is 2×2 shifted for structures and 3×3 shifted for energies, which are extrapolated from a Gaussian smearing of 0.2 eV. Each energy had a search for lower electronic states. rev-vdW-DF2's also tested for a magnet, and the other methods have spin only where it found one. Wavenumbers are with the slab held still, so by the reduced mass the stretch of a bond to one of its atoms is too low, by up to about half where that atom is much the lighter. Reactants and products are each at their lowest found, and apart, from runs that aren't among those timed here. Atoms count as bonded within 1.22 times the sum of their covalent radii plus 0.1 Å, and hollows of different stacking aren't told apart.", "search": "The learned potential PET-MAD began 18 scans and 40 guesses with the bonds half made, and refined the lowest, which it also tried at 24 other places. Another learned potential climbed from 32 copies of the lowest tops. DFT tried 2 of the lowest paths, and a lower one may exist. Moves between sites and conformers are taken to be faster than the step. One calculator jumped between all these structures, which is the likely cause of any warning on its trajectory's energy.", "known_errors": ["Against 15 barriers of small molecules on Ru, Rh, Ir and NiAl, derived from measurements (three are those of functionals that match molecular beams, one of them RPBE), the mean absolute error was 0.41 eV (46% of the mean size) in rev-vdW-DF2, 0.50 (55%) in r²SCAN+rVV10, 0.35 (39%) in optB88-vdW and 0.16 (18%) in RPBE. On average rev-vdW-DF2 put the 7 from the gas 0.56 eV (77%) too low, the 5 splittings on the surface 0.29 eV (31%) too low and the 3 recombinations 0.28 eV (22%) too high. In rev-vdW-DF2, 29 differences between them of over 0.2 eV (0.87 on average) were 58% off, and 86% had the right sign. So rev-vdW-DF2 missed our pass mark (0.2 eV and 25%, with differences under 50% off and 85% right in sign). RPBE met it. Trends between faces are barely tested. No measured case had a halogen, a precursor or a large ligand, or was on Mo or a silicide.", "A random 162 steps were searched again on PET-MAD alone, about three times as hard and from another seed. In rev-vdW-DF2 its top was over 0.1 eV lower (about 14% of a typical barrier) in 24, and that much higher in 11. Only 10 of the lower ones were converged saddles that lead to the products, and those were at most 0.5 eV lower.", "As a test of the program alone, VASP made r²SCAN+rVV10 single points on the same structures for 1099 steps of smaller fragments without spin. Its barriers differed from our DFT code's by a mean 0.004 eV (0.6% of their mean size), and by at most 0.03."], "outcome": "The top is a saddle that was converged on DFT's forces, with a negative curvature along its mode. DFT relaxations from its two sides gave the structures before and after it. Those could stop at 0.05 eV/Å, so either may be a shelf and no true minimum.", "top_above_the_reactants_eV": {"rev-vdW-DF2": 1.09, "r²SCAN+rVV10": 1.11, "optB88-vdW": 1.08, "RPBE": 1.15, "range": "0.07 eV, 6% of their mean size (0.03 eV without RPBE)"}, "reaction_energy_eV": {"rev-vdW-DF2": -0.17, "r²SCAN+rVV10": -0.2, "optB88-vdW": -0.18, "RPBE": -0.12, "range": "0.08 eV, 48% of their mean size (0.03 eV without RPBE)", "signs": "agree"}, "rates": {"about": "By transition-state theory, at kT/h over the highest in free energy of the top and the two sides, with no tunnelling, diffusion or count of equivalent paths. Where two fragments meet, a constant is per site, and is to be multiplied by both coverages. The adsorbate's atoms vibrate harmonically on a rigid slab, with imaginary modes and those under 50 cm⁻¹ raised to that, which understates the entropy of what is loosely bound.", "°C": [200, 300, 400], "forward": {"rev-vdW-DF2_zero_point_change_to_the_top_eV": -0.08, "rev-vdW-DF2_prefactor_over_the_top_at_300_°C_per_s": "1.3e+13", "log10_rate_constant_per_s": {"rev-vdW-DF2": [2.2, 4.2, 5.5], "r²SCAN+rVV10": [2.0, 4.0, 5.4], "optB88-vdW": [2.4, 4.3, 5.7], "RPBE": [1.6, 3.6, 5.1], "range": [0.8, 0.7, 0.6], "range_without_RPBE": [0.4, 0.3, 0.3]}}, "backward": {"rev-vdW-DF2_zero_point_change_to_the_top_eV": 0.0, "rev-vdW-DF2_prefactor_over_the_top_at_300_°C_per_s": "8.7e+12", "log10_rate_constant_per_s": {"rev-vdW-DF2": [-0.6, 1.8, 3.5], "r²SCAN+rVV10": [-1.1, 1.4, 3.1], "optB88-vdW": [-0.4, 1.9, 3.6], "RPBE": [-0.6, 1.8, 3.5], "range": [0.7, 0.5, 0.5], "range_without_RPBE": [0.7, 0.5, 0.5]}}}, "in_rev-vdW-DF2": {"apart": {"CH3NCH*": "C to 1 Al and 2 Co; N to 1 Al and 1 Co", "CH3N*": "N to 1 Al and 2 Co", "CH*": "C to 2 Al and 2 Co"}, "along_the_path": {"before": {"eV_against_the_top_on_the_structures_mesh": -1.08, "parting_C1–N3_Å": 1.38, "bonded": "C to 1 Al and 2 Co; N to 1 Al and 1 Co"}, "top": {"eV_against_the_top_on_the_structures_mesh": 0.0, "parting_C1–N3_Å": 1.91, "bonded": "C to 2 Al and 2 Co; N to 2 Al and 1 Co"}, "after": {"eV_against_the_top_on_the_structures_mesh": -0.91, "parting_C1–N3_Å": 3.18, "bonded": "C to 2 Al and 2 Co; N to 2 Al and 1 Co"}}, "at_the_top": {"bonds_to_the_slab_Å": {"C1–Co(s)": [1.82, 1.89], "C1–Al(s)": [2.39, 2.4], "N3–Al(s)": [1.93, 2.06], "N3–Co(s)": [2.01]}, "own_bonds_Å": {"C1–H2": 1.1, "N3–C4": 1.48, "C4–H5": 1.1, "C4–H6": 1.1, "C4–H7": 1.1}, "bader_charge_e": -1.66, "bader_charges_e": {"C1": -0.65, "H2": 0.07, "N3": -1.44, "C4": 0.32, "H5": 0.02, "H6": 0.02, "H7": 0.01}, "work_function_eV": {"clean": 5.0, "with_it": 4.36}, "d_band_centre_of_the_bonded_atoms_when_clean_eV": -0.72, "largest_move_of_a_slab_atom_Å": 0.17, "wavenumbers_cm-1": "456i 103 133 173 260 355 423 449 632 717 990 1024 1092 1096 1386 1431 1441 2915 2978 2996 3000", "structure_Å": "C1 0.00 0.00 1.13; H2 -0.12 0.13 2.21; N3 0.36 -1.88 1.25; C4 0.13 -2.24 2.66; H5 0.42 -3.28 2.83; H6 -0.94 -2.13 2.92; H7 0.73 -1.61 3.34; Al(s) -1.73 1.19 0.00; Al(s) 1.77 -1.24 0.09; Co(s) 0.76 1.03 -0.16; Co(s) -0.90 -1.11 -0.11; Al(s) 0.02 -3.46 -0.02"}}, "run_times": ["a search for a fragment's poses with the learned potential PET-MAD (71 atoms): 476 s on 16 vCPUs (AMD EPYC).", "a search for a step's saddles with the learned potential PET-MAD (71 atoms): 560 s on 16 vCPUs (AMD EPYC).", "rev-vdW-DF2 search for a saddle and its ends in our DFT code, with the learned potential PET-MAD choosing the steps (71 atoms): 417 s on 16 vCPUs (AMD EPYC).", "rev-vdW-DF2 relaxation of a slab in our DFT code (64 atoms): 17 s on 16 vCPUs (AMD EPYC).", "rev-vdW-DF2 single point on a slab in our DFT code, with a search for lower electronic states, 3 runs (64 to 71 atoms): 11 to 993 s each on 16 vCPUs (AMD EPYC).", "r²SCAN+rVV10 single point on a slab in our DFT code, with a search for lower electronic states, 2 runs (64 to 71 atoms): 62 to 107 s each on 16 vCPUs (AMD EPYC).", "optB88-vdW single point on a slab in our DFT code, with a search for lower electronic states, 2 runs (64 to 71 atoms): 23 to 48 s each on 16 vCPUs (AMD EPYC).", "RPBE single point on a slab in our DFT code, with a search for lower electronic states, 2 runs (64 to 71 atoms): 15 to 36 s each on 16 vCPUs (AMD EPYC).", "searches for saddles and their ends with a learned potential, and not DFT (71 atoms): 17 s on one shared H100.", "rev-vdW-DF2 force constants of an adsorbate by finite differences in our DFT code, 2 runs (71 atoms): 230 to 313 s each on 16 vCPUs (AMD EPYC)."]}